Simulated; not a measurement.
{"formula": "Ta3VMn4", "space_group": "P4/mmm", "property": "electric field gradients and quadrupole couplings", "method": {"name": "r²SCAN", "program": "dft", "known_error": "In our tests on 74 crystals, none a known magnet or with a U, 83 quadrupole couplings lay typically 10% from the measured ones, but small ones can be far off, and in four salts with nearly degenerate d orbitals Fe's Mössbauer splittings were mostly 1.6 to 3 times too large."}, "notes": ["The gradients are for atoms at rest. Vzz is the tensor's principal value of largest size. A coupling is the size of eQVzz/h, for the isotope's tabulated quadrupole moment Q (Stone, IAEA, INDC(NDS)-0833, 2021). A site's number counts its element's sites in the structure's order.", "Spin–orbit coupling is left out, which can move the gradients at and beside Ta. In our tests it moved some heavy elements' by next to nothing, and Bi's in Bi₂Se₃ by over half.", "The gradients are those of the magnetic state, whose order, uneven filling of the orbitals or slight distortion can give a site a gradient or an asymmetry that the structure's symmetry forbids. Where it makes a site's atoms differ, the largest is given. An NQR line leaves out the hyperfine field of that order, which would split it.", "The remaining notes are on the crystal's structure and ground state.", "r²SCAN can give a metal moments that are too large, or that the real one lacks, and can choose the wrong order."], "caution": "Some of these results are doubtful; see the notes after them.", "values": {"sites": {"Ta1": {"Vzz_1e21_V_per_m2": -1.97, "asymmetry": 0.0, "isotope": "181Ta", "quadrupole_coupling_size_MHz": 151, "highest_NQR_line_MHz": 32.4}, "Ta2": {"Vzz_1e21_V_per_m2": 3.28, "asymmetry": 0.0, "isotope": "181Ta", "quadrupole_coupling_size_MHz": 251, "highest_NQR_line_MHz": 53.8}, "V": {"Vzz_1e21_V_per_m2": -0.47, "asymmetry": 0.0, "Vzz_axis": "along c", "isotope": "51V", "quadrupole_coupling_size_MHz": 0.588, "highest_NQR_line_MHz": 0.126}, "Mn1": {"Vzz_1e21_V_per_m2": 0.31, "asymmetry": 0.0, "isotope": "55Mn", "quadrupole_coupling_size_MHz": 2.47, "highest_NQR_line_MHz": 0.74}, "Mn2": {"Vzz_1e21_V_per_m2": -0.46, "asymmetry": 0.0, "isotope": "55Mn", "quadrupole_coupling_size_MHz": 3.66, "highest_NQR_line_MHz": 1.1}}}, "structure": {"cell": {"a": 3.043, "c": 12.176}, "sites": [["Ta", "1a", 0, 0, 0], ["Ta", "2g", 0, 0, 0.249], ["V", "1b", 0, 0, 0.5], ["Mn", "2h", 0.5, 0.5, 0.1257], ["Mn", "2h", 0.5, 0.5, 0.3821]], "relaxed_in": "r²SCAN", "starting_structure": "a calculated one from the Alexandria database"}, "ground_state": {"method": "r²SCAN", "program": "dft", "energy_above_hull_meV_per_atom": 53, "magnetic_order": "ferrimagnetic"}, "notes_on_the_results": {"notes": ["At V, a coarser mesh of k-points changes the gradient by 5%.", "By Löwdin's projections, V's d orbitals hold 3.91 electrons, and dxy + dx²−y² − (dxz + dyz)/2 − dz² is −0.02, with z along the axis of Vzz. These counts move charge from anions to cations, so they compare only between sites with like neighbours, and to about 0.03 electron. A positive imbalance makes Vzz more positive, but uneven p orbitals, which aren't counted, often outweigh it.", "At Ta1, Ta2, Mn1 and Mn2, a coarser mesh of k-points may change the gradient by up to a quarter, or by 0.04 × 10²¹ V/m² where it is small."]}, "run_times": {"this_property": ["r²SCAN single point with electric field gradients, 2 runs (8 atoms, spin-polarised): 48 s (1,734 k-points) and 81 s (3,528 k-points) on 16 vCPUs (AMD EPYC).", "r²SCAN single point (8 atoms, 768 k-points, spin-polarised): 2.5 min on 4 vCPUs (Intel Xeon).", "Together these used 44 vCPU-minutes."]}}